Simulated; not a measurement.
{"material": "amorphous As₅₀Se₃₇Te₁₃", "family": "selector and phase-change alloys", "design": {"base": "As", "second": "Se", "second_percent": 37, "third": "Te", "third_percent": 13, "fourth": null, "fourth_percent": 0}, "nominal_atomic_percent": {"As": 50.0, "Se": 37.0, "Te": 13.0}, "method": "One cell of this glass, which learned potentials quenched from the melt and DFT then relaxed. One cell's values scatter about the glass's. The melts were cooled under a load, which was chosen to bring six trial glasses near their measured densities. So fast a quench leaves more disorder than a real glass has, and the composition may really crystallise or unmix. VASP then calculated the cells in r²SCAN+rVV10 at one k-point, without spin. A cell counts as relaxed if no force is over 0.15 eV/Å. A learned potential proposes how the ions follow a strain or a field, and directions in which it slides are pinned. That can leave one cell's modulus a fifth too high. The moduli are Voigt's averages, an upper bound. Neighbours are counted within 0.4 Å of the sum of their covalent radii but not across four-membered rings, and their means are over the atoms. The mean bond length averages each kind of bond's median. The formation energy is from the elements' crystals and molecules, whose runs had their own cutoff and k-meshes, with no correction. The electrons' responses are plain r²SCAN's. The spectrum is of independent electrons on a finer mesh, with the empty bands raised by HSE06's shift. Tauc's line is fitted where α is 100,000 to 400,000 per cm. The index is at 1550 nm, from that spectrum alone. The index leaves out the defects' absorption, below the Tauc gap or under 0.25 eV in r²SCAN. A nearly gapless cell's index can be a fifth from the others'.", "check_against_measurements": {"summary": "Against measurements on chalcogenide films and glasses, this method's mean error, and its root-mean-square error in a change, were: density 3% low and 4% (32 cases, and 1 with no value); Young's modulus 14% low and 20% (32 cases); index 7% high and 11% (18 cases); dielectric constant κ 4% high and 24% (8 cases, and 2 with no value); Tauc gap 22% low and 29% (27 cases). Over amorphous materials of all sorts, they were 1% high and 2% for 50 bond lengths, and 1% high and 13% for 53 coordination numbers. Between like materials the Tauc gap did no better than predicting no change. There were too few cases to judge dielectric constant κ. No formation energy or thermal conductivity was compared.", "properties": {"density": {"bar": "met", "least_change_taken_as_resolved": "10%"}, "Young's modulus": {"bar": "missed, with an error in a change of 20%, against a bar of 13% and 44% for predicting no change", "least_change_taken_as_resolved": "22%"}, "refractive index": {"bar": "missed, with an error in a change of 11%, against a bar of 3.5% and 22% for predicting no change", "least_change_taken_as_resolved": "13%"}, "mean bond length": {"bar": "missed, with an error in a change of 2.7% among films, against a bar of 2% and 22% for predicting no change", "least_change_taken_as_resolved": "4%"}, "mean coordination number": {"bar": "missed, with an error in a change of 13% (15% among films), against a bar of 10% and 69% for predicting no change", "least_change_taken_as_resolved": "17%"}}, "failed": {"Tauc gap, between like materials": "an error in a change of 29%, against a bar of 9% and 24% for predicting no change"}}, "atoms_in_the_cell": {"As": 50, "Se": 37, "Te": 13}, "density_g_per_cm3": 4.685, "youngs_modulus_gpa": 13.988, "mean_coordination": 2.54, "mean_bond_length_angstrom": 2.496, "formation_energy_ev_per_atom": 0.023, "bulk_modulus_gpa": 14.609, "shear_modulus_gpa": 5.218, "failures": [], "structure_from_the_learned_potential": {"cubic_cell_side_angstrom": 14.27, "positions_angstrom": {"As": [[0.4, 1.997, 6.105], [1.68, 0.155, 7.25], [9.667, 6.373, 6.439], [0.041, 0.734, 1.796], [2.494, 3.577, 11.654], [8.008, 7.699, 11.465], [5.392, 9.707, 6.299], [13.429, 12.464, 10.136], [9.228, 10.682, 5.369], [12.336, 8.578, 5.717], [6.558, 1.451, 8.839], [5.334, 14.237, 7.202], [13.1, 4.154, 11.116], [8.931, 1.245, 8.296], [1.592, 8.155, 13.926], [4.746, 1.506, 14.2], [6.216, 5.97, 5.994], [8.362, 5.25, 11.259], [6.457, 13.844, 10.502], [0.329, 11.789, 4.798], [11.402, 6.546, 4.646], [11.668, 2.251, 3.909], [1.555, 9.487, 1.815], [3.721, 5.579, 2.708], [9.345, 1.407, 1.105], [0.627, 6.212, 5.232], [12.192, 13.871, 1.053], [1.679, 4.581, 8.454], [9.531, 4.448, 13.243], [1.702, 13.76, 13.179], [5.459, 13.469, 0.48], [11.312, 6.246, 13.276], [0.26, 9.827, 7.643], [10.926, 11.595, 12.11], [3.344, 11.017, 6.971], [5.314, 2.767, 4.65], [4.809, 9.547, 10.793], [12.65, 9.512, 0.904], [4.29, 7.514, 5.906], [10.655, 0.224, 2.876], [13.908, 3.116, 8.233], [10.044, 13.712, 11.079], [10.156, 4.893, 9.561], [5.64, 4.456, 12.403], [5.585, 13.906, 2.91], [5.537, 7.423, 11.918], [8.784, 7.396, 1.198], [1.672, 9.806, 5.579], [8.365, 13.304, 7.353], [4.779, 10.403, 14.104]], "Se": [[11.101, 9.904, 4.105], [3.597, 1.632, 7.239], [10.875, 2.97, 10.766], [4.175, 7.805, 3.52], [11.891, 10.567, 10.145], [2.768, 13.092, 0.901], [7.959, 7.302, 5.022], [5.338, 8.036, 14.212], [6.705, 2.324, 13.087], [13.621, 8.568, 13.185], [7.845, 5.33, 0.497], [12.655, 0.79, 5.606], [3.952, 1.348, 3.243], [1.025, 6.713, 7.517], [1.956, 13.519, 4.669], [4.816, 12.778, 9.107], [2.276, 10.11, 8.949], [10.396, 12.502, 6.472], [3.545, 4.592, 13.641], [5.861, 4.505, 3.007], [4.511, 3.83, 10.339], [11.267, 1.308, 13.904], [13.088, 12.576, 12.546], [8.429, 12.396, 9.65], [13.431, 2.855, 2.436], [12.89, 4.874, 5.556], [6.105, 11.036, 12.175], [12.152, 6.149, 10.122], [11.075, 6.622, 1.378], [13.125, 4.689, 13.476], [13.706, 12.051, 7.077], [0.081, 11.257, 1.195], [0.67, 1.576, 13.905], [11.813, 14.159, 9.561], [9.031, 8.648, 13.391], [1.343, 5.583, 10.633], [13.901, 8.167, 2.507]], "Te": [[10.619, 8.492, 7.713], [6.368, 6.424, 8.615], [8.219, 13.547, 0.052], [0.864, 1.382, 9.769], [6.5, 10.22, 2.71], [7.555, 1.283, 4.459], [3.732, 0.682, 11.922], [8.578, 11.967, 3.101], [2.577, 10.137, 12.508], [4.262, 11.749, 3.74], [6.796, 9.172, 8.475], [8.879, 2.931, 6.306], [2.458, 4.353, 4.699]]}}, "structure_relaxed_by_dft": {"cubic_cell_side_angstrom": 14.344, "positions_angstrom": {"As": [[0.426, 2.167, 5.958], [1.689, 0.445, 7.282], [10.036, 6.59, 6.517], [14.211, 0.754, 1.599], [2.242, 3.744, 11.561], [8.056, 7.63, 11.661], [5.595, 9.623, 6.195], [12.734, 11.635, 10.472], [9.432, 10.793, 5.261], [12.665, 8.912, 5.554], [6.591, 1.506, 8.941], [5.379, 0.054, 7.253], [13.102, 4.212, 10.885], [8.975, 1.16, 8.436], [2.008, 8.227, 13.993], [4.372, 1.638, 14.271], [6.513, 5.879, 6.095], [8.305, 5.167, 11.391], [6.37, 13.952, 10.583], [0.357, 11.897, 5.072], [11.587, 6.883, 4.577], [11.7, 2.217, 3.823], [1.692, 9.463, 1.872], [3.861, 5.746, 2.674], [9.409, 1.442, 1.042], [0.8, 6.355, 4.869], [12.152, 13.74, 1.034], [1.529, 4.697, 8.222], [9.628, 4.307, 13.273], [1.592, 13.665, 13.186], [5.1, 13.672, 0.483], [11.434, 6.081, 13.302], [0.579, 9.917, 7.918], [10.427, 11.76, 12.805], [3.629, 11.005, 6.948], [5.356, 2.933, 4.751], [5.125, 9.903, 11.388], [12.947, 9.401, 0.638], [4.522, 7.389, 6.159], [10.625, 0.168, 2.82], [13.762, 3.321, 7.959], [9.959, 13.915, 11.539], [9.999, 4.867, 9.57], [5.398, 4.559, 12.473], [5.556, 14.049, 2.9], [5.56, 7.571, 12.239], [9.101, 7.166, 1.317], [1.747, 9.887, 5.711], [8.396, 13.298, 7.492], [5.281, 10.439, 0.341]], "Se": [[11.368, 10.277, 3.963], [3.696, 1.808, 7.258], [10.917, 2.937, 10.647], [4.052, 7.856, 3.809], [10.771, 10.308, 10.876], [2.562, 13.387, 0.984], [8.246, 7.163, 5.023], [5.59, 7.989, 0.24], [6.402, 2.451, 13.321], [14.118, 8.383, 13.126], [8.069, 5.147, 0.601], [12.934, 0.745, 5.339], [4.02, 1.519, 3.302], [1.118, 6.854, 7.172], [2.009, 13.576, 4.605], [4.721, 12.944, 9.096], [2.756, 9.968, 8.976], [10.456, 12.584, 6.595], [3.241, 4.766, 13.568], [5.973, 4.703, 3.114], [4.344, 3.827, 10.381], [11.239, 0.975, 13.783], [12.824, 12.078, 12.875], [8.29, 12.522, 9.864], [13.136, 2.853, 2.048], [13.101, 5.049, 5.064], [6.704, 11.033, 12.844], [11.995, 6.204, 10.051], [11.392, 6.35, 1.364], [13.28, 4.512, 13.291], [14.12, 12.202, 7.443], [0.205, 11.168, 1.114], [0.295, 1.347, 13.658], [11.783, 13.827, 10.003], [9.252, 8.41, 13.566], [1.166, 5.727, 10.379], [14.092, 8.095, 2.365]], "Te": [[10.886, 8.905, 7.497], [6.645, 6.622, 8.642], [7.897, 13.854, 0.099], [0.711, 1.71, 9.578], [6.54, 10.339, 2.804], [7.603, 1.467, 4.531], [3.495, 0.679, 11.961], [8.645, 12.216, 3.038], [2.777, 10.31, 12.571], [4.155, 11.963, 3.861], [7.048, 9.34, 8.402], [9.105, 2.838, 6.429], [2.341, 4.271, 4.302]]}}, "run_times": ["melt and quench on a learned NEP in LAMMPS, and an anneal on PET-MAD-S 1.6, 6 runs (100 atoms): 748 to 843 s each on 4 vCPUs (Intel Xeon).", "r²SCAN+rVV10 relaxation in VASP, 6 runs (100 atoms): 609 to 1,824 s each on 16 vCPUs (AMD EPYC, Intel Xeon).", "r²SCAN response to a field in VASP, 4 runs (100 atoms): 1,416 to 2,612 s each on 16 vCPUs (AMD EPYC, Intel Xeon).", "r²SCAN+rVV10 force constants in VASP, 4 runs (100 atoms): 373 to 573 s each on 16 vCPUs (AMD EPYC, Intel Xeon).", "r²SCAN+rVV10 elastic constants in VASP, 6 runs (100 atoms): 935 to 1,528 s each on 16 vCPUs (AMD EPYC, Intel Xeon).", "HSE06 levels in VASP, 4 runs (100 atoms): 181 to 256 s each on 16 vCPUs (AMD EPYC).", "r²SCAN optical spectrum in VASP, 4 runs (100 atoms): 434 to 709 s each on 16 vCPUs (AMD EPYC, Intel Xeon)."]}